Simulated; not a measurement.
{"formula": "Pt3Te4", "space_group": "R-3m", "property": "shifts of the vibrations at Γ with pressure", "method": {"name": "harmonic modes at Γ, from force constants by displacements in r²SCAN+rVV10, in cells with 2% less and more volume, with the shape and atoms relaxed", "program": "The DFT code, with our own scripts for the modes and their slopes", "known_error": "In our only test on a metal, Sb, the slope was nearly twice the measured one, while in 14 insulators without moments, half of 62 measured slopes, all under 10 cm⁻¹ per GPa, were met within 0.4."}, "notes": ["A Grüneisen parameter is −d ln ν/d ln V, and a slope is that times the frequency over the bulk modulus, both at zero pressure and 0 K.", "Under 50 cm⁻¹ neither a Grüneisen parameter nor a slope counts as a value, since a small error in the forces can change them much.", "In our tests, two codes' Grüneisen parameters differed by up to 0.15 for lines above 170 cm⁻¹, and mostly by up to 0.4 for those from 90 to 150, and none under 90 was compared. For a line near 90 cm⁻¹ that pressure softens fast, they were −5.9 and −4.4.", "The k-points can move a metal's low modes far: in our tests a denser mesh raised one by half in one metal, and made a large imaginary one real in another.", "The values leave out spin–orbit coupling."], "caution": "Some of these results are doubtful; see the notes after them.", "values": {"highest_mode_slope_cm-1_per_GPa": 2.9, "highest_mode_gruneisen_parameter": 0.89, "least_gruneisen_parameter_of_modes_from_50_cm-1": 0.15, "modes": [{"frequency_cm-1": 30, "symmetry": "Eu", "allowed_in": "infrared", "gruneisen_parameter": null, "slope_cm-1_per_GPa": null, "kinetic_energy_and_motion": "Pt 52%, Te 48%"}, {"frequency_cm-1": 42, "symmetry": "A2u", "allowed_in": "infrared", "gruneisen_parameter": null, "slope_cm-1_per_GPa": null, "kinetic_energy_and_motion": "Pt 53%, Te 47%"}, {"frequency_cm-1": 89, "symmetry": "Eg", "allowed_in": "Raman", "gruneisen_parameter": 1.0, "slope_cm-1_per_GPa": 1.7, "kinetic_energy_and_motion": "Te 64%, Pt 36%"}, {"frequency_cm-1": 115, "symmetry": "A1g", "allowed_in": "Raman", "gruneisen_parameter": 1.1, "slope_cm-1_per_GPa": 2.4, "kinetic_energy_and_motion": "Te 55%, Pt 45%"}, {"frequency_cm-1": 121, "symmetry": "Eg", "allowed_in": "Raman", "gruneisen_parameter": 0.2, "slope_cm-1_per_GPa": 0.5, "kinetic_energy_and_motion": "Te 100%"}, {"frequency_cm-1": 148, "symmetry": "A2u", "allowed_in": "infrared", "gruneisen_parameter": 0.7, "slope_cm-1_per_GPa": 1.9, "kinetic_energy_and_motion": "Te 62%, Pt 38%"}, {"frequency_cm-1": 154, "symmetry": "Eu", "allowed_in": "infrared", "gruneisen_parameter": 0.5, "slope_cm-1_per_GPa": 1.3, "kinetic_energy_and_motion": "Te 61%, Pt 39%; stretches Pt–Te"}, {"frequency_cm-1": 155, "symmetry": "A1g", "allowed_in": "Raman", "gruneisen_parameter": 0.6, "slope_cm-1_per_GPa": 1.8, "kinetic_energy_and_motion": "Te 99%"}, {"frequency_cm-1": 167, "symmetry": "A1g", "allowed_in": "Raman", "gruneisen_parameter": 0.5, "slope_cm-1_per_GPa": 1.6, "kinetic_energy_and_motion": "Pt 54%, Te 46%"}, {"frequency_cm-1": 172, "symmetry": "A2u", "allowed_in": "infrared", "gruneisen_parameter": 0.15, "slope_cm-1_per_GPa": 0.5, "kinetic_energy_and_motion": "Pt 55%, Te 45%; stretches Pt–Te"}, {"frequency_cm-1": 177, "symmetry": "Eu", "allowed_in": "infrared", "gruneisen_parameter": 0.44, "slope_cm-1_per_GPa": 1.5, "kinetic_energy_and_motion": "Pt 56%, Te 44%; stretches Pt–Te"}, {"frequency_cm-1": 179, "symmetry": "Eg", "allowed_in": "Raman", "gruneisen_parameter": 0.89, "slope_cm-1_per_GPa": 2.9, "kinetic_energy_and_motion": "Pt 63%, Te 37%; stretches Pt–Te"}], "bulk_modulus_GPa": 54, "percent_change_of_axes_for_1_percent_of_volume": {"a": 0.11, "c": 0.78}}, "structure": {"cell": {"a": 3.996, "c": 35.965}, "sites": [["Pt", "3a", 0, 0, 0], ["Pt", "6c", 0, 0, 0.1464], ["Te", "6c", 0, 0, 0.2949], ["Te", "6c", 0, 0, 0.4459]], "relaxed_in": "r²SCAN+rVV10", "starting_structure": "a measured one from the Crystallography Open Database"}, "ground_state": {"method": "r²SCAN+rVV10", "program": "dft", "energy_above_hull_meV_per_atom": 0, "magnetic_order": "none"}, "notes_on_the_results": {"notes": ["If it's really a metal, free electrons largely hide the infrared lines.", "A separate calculation of its harmonic spectrum, by frozen waves, found no imaginary mode at its own wavevectors."]}, "run_times": {"this_property": ["r²SCAN+rVV10 relaxation in a fixed cell, 5 runs (7 atoms, 675 k-points): from 6 s (1 step) to 17 s (4 steps) on 16 vCPUs (AMD EPYC), summing to 55 s.", "r²SCAN+rVV10 finite-difference Γ-point phonons with their ground state, 3 runs (7 atoms, 675 k-points): 2.5 to 3.2 min each on 16 vCPUs (AMD EPYC), summing to 8.9 min.", "Together these used 2.6 vCPU-hours."]}}